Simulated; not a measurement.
{"formula": "BiAuSnTe3", "space_group": "P2_1/m", "property": "effective masses", "method": {"name": "r²SCAN+rVV10 without spin–orbit coupling or phonons, as the bare bands' conductivity masses, averaged over each edge's carriers at 300 K", "program": "The DFT code and BoltzTraP2 26.3.1", "known_error": "Without spin–orbit coupling, masses in compounds of Tl, Pb, Bi, Po or At can be far off, and in our tests on two lead chalcogenides were about four times the measured ones or more."}, "notes": ["A carrier's mass is the harmonic mean over directions.", "The distance to the next band is the least at one k-point, among the states within 0.1 eV of the edge.", "Spin–orbit coupling on its heavy atoms can change the masses markedly.", "Coordinates of k are in the reciprocal axes of the conventional cell.", "The remaining notes are on the crystal's structure and ground state.", "The ground state's two gaps alone don't show whether spin–orbit coupling has inverted the bands.", "Without spin–orbit coupling, the gap in r²SCAN+rVV10 of a compound of Pb, Bi or Po can be far wider than the real one, as it is in PbTe and Bi₂Te₃.", "With spin–orbit coupling a gap in r²SCAN+rVV10 is usually too narrow, unless the bands are inverted, so it needn't be nearer the real one than the gap without."], "caution": "Some of these results are doubtful; see the notes after them.", "structure": {"cell": {"a": 8.529, "b": 4.341, "c": 10.148, "beta": 100.59}, "sites": [["Bi", "2e", 0.1686, 0.25, 0.1405], ["Au", "2e", 0.5712, 0.25, 0.5833], ["Sn", "2e", 0.6773, 0.25, 0.3076], ["Te", "2e", 0.0889, 0.25, 0.8383], ["Te", "2e", 0.2207, 0.25, 0.4687], ["Te", "2e", 0.5674, 0.25, 0.8553]], "relaxed_in": "r²SCAN+rVV10", "starting_structure": "a calculated one from the Alexandria database"}, "values": {"electron_mass_mₑ": 0.24, "electron_masses_by_direction_mₑ": {"at 3° from the normal to the bc plane": 0.21, "along b": 0.23, "at 3° from c": 0.3}, "electron_density_of_states_mass_mₑ": 0.62, "effective_density_of_conduction_states_at_300_K_per_cm3": 1.2e+19, "conduction_bottom_at": "near k = (0.29, 0.38, −0.55)", "distance_to_the_next_conduction_band_eV": 0.41, "hole_mass_mₑ": 0.27, "hole_masses_by_direction_mₑ": {"along b": 0.1, "at 9° from [101]": 0.81, "along [10−1]": 2.8}, "hole_density_of_states_mass_mₑ": 1.3, "effective_density_of_valence_states_at_300_K_per_cm3": 3.8e+19, "valence_top_at": "near k = (0.1, 0.06, −0.12)", "distance_to_the_next_valence_band_eV": 0.18}, "ground_state": {"method": "r²SCAN+rVV10", "program": "dft", "energy_above_hull_meV_per_atom": 89, "magnetic_order": "none"}, "notes_on_the_results": {"notes": ["Spin–orbit coupling may invert these bands, which would make these masses false.", "The remaining notes are on the crystal's structure and ground state.", "Started from a learned potential's guess instead, DFT relaxes the crystal into another form, with space group P2_1/m and 31.38 Å³ per atom, which is 18 meV per atom lower, and which the energy above the hull doesn't count."]}, "run_times": {"this_property": ["r²SCAN+rVV10 single point with band energies, 6 runs (12 atoms, 60 k-points): from 12 s (bands at 46 k-points) to 30 s (bands at 320 k-points) on 16 vCPUs (AMD EPYC), summing to 2.2 min.", "r²SCAN+rVV10 single point with band energies (12 atoms, 60 k-points, bands at 2 k-points): 17 s on 4 vCPUs (AMD EPYC).", "BoltzTraP2, band interpolation and Boltzmann transport (12 atoms, 6 bands, 780 irreducible k-points): 25 s on 4 vCPUs (AMD EPYC).", "Together these used 38 vCPU-minutes."]}}